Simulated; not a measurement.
{"formula": "K2EuNb5O15", "space_group": "Pbam", "property": "magnetic ordering temperature, exchange couplings and magnons", "method": {"name": "r²SCAN+U (U = 5.4 eV on Eu) linear response, with a classical Monte Carlo", "program": "The DFT code and UppASD 6.0.2", "known_error": "Our tests had too few crystals with such spins to give its error."}, "notes": ["These values belong to the calculated collinear order, which may well not be the real one, and another order would have others.", "The spins are turned slightly, with all the electrons free to relax, and the energy is mapped on E = −Σ J e·e over pairs of unit vectors, so a positive J favours parallel spins.", "The response is on a k-mesh of 32 points, with 472 empty bands and a smearing of 0.05 eV.", "The Curie–Weiss temperature is much rougher than an ordering temperature, and can have the wrong sign where couplings compete.", "With the same couplings, quantum spins S would have mean-field and Curie–Weiss temperatures (S + 1)/S times as large as these classical ones.", "The model leaves out the spins' dipolar energy, which matters where they order at a few kelvin.", "With a U the couplings and magnons may still be too strong. Classical spins order too low, which can hide that in the temperature.", "The remaining notes are on the crystal's structure and ground state.", "r²SCAN puts Eu's filled 4f levels too high, which narrows the gap of a compound of divalent Eu or closes it, and its volume can be 5% too small. It also binds trivalent Eu too weakly, by about 0.6 eV for each Eu atom beyond its usual error, in our test against measurement.", "Beside the open 4f shell of trivalent Ce, Eu or Yb, the gap in r²SCAN usually opens at the 4f levels, and was 4 to 8 times too narrow in our tests on five oxides.", "r²SCAN can choose the wrong magnetic order, or give one to a crystal that really has none."], "caution": "Some of these results are doubtful; see the notes after them.", "structure": {"cell": {"a": 12.525, "b": 12.668, "c": 3.901}, "sites": [["K", "4g", 0.1652, 0.3228, 0], ["Eu", "2a", 0, 0, 0], ["Nb", "2d", 0, 0.5, 0.5], ["Nb", "4h", 0.0723, 0.7891, 0.5], ["Nb", "4h", 0.2154, 0.0785, 0.5], ["O", "2c", 0, 0.5, 0], ["O", "4g", 0.0837, 0.8129, 0], ["O", "4g", 0.1899, 0.0737, 0], ["O", "4h", 0.0045, 0.6547, 0.5], ["O", "4h", 0.0691, 0.1528, 0.5], ["O", "4h", 0.1128, 0.9499, 0.5], ["O", "4h", 0.1604, 0.4936, 0.5], ["O", "4h", 0.2151, 0.7145, 0.5]], "relaxed_in": "r²SCAN", "starting_structure": "a calculated one from the Materials Project"}, "values": {"curie_temperature_K": null}, "ground_state": {"method": "r²SCAN", "program": "dft", "energy_above_hull_meV_per_atom": 4, "magnetic_order": "ferromagnetic", "kind_of_order_is_decided_in_this_method": false}, "notes_on_the_results": {"notes": ["None of the figures below is given as a value, since its Eu has the moment of the trivalent ion, whose real orbital moment cancels its spin, so that the real crystal may lack the model's spins on Eu.", "In this calculation it is an insulator. Its spins are Eu 6.00 μB, with what they induce around them.", "The chief couplings in meV, each with the first atom's number of such neighbours: Eu–Eu +0.02 (2 at 3.90 Å), −0.02 (2 at 7.80 Å).", "All of one atom's couplings add up to: Eu −0.01 meV. The model fades them out between 7 and 14 Å, and each sum is of the faded ones, though the chief couplings are given whole.", "Cooled in UppASD, the model ends in a spiral or canted state, 0.03 meV per spin below this order. In that state the Eu–Eu pairs at 3.90 Å that are parallel in this order have a mean cosine of +0.20, and the Eu–Eu pairs at 7.80 Å that are parallel in this order have a mean cosine of −0.92.", "In a classical Monte Carlo (UppASD) the cooled state orders at 0.04 K, against 0.21 K in mean field. That state isn't the collinear order that was calculated. Couplings from small turns may not hold so far from the calculated order, so they suggest only that turning some spins would lower it. Its couplings of over a twentieth of the strongest join the spins only into chains. The Monte Carlo's figure then rests on what little holds the order together, and on the shape of the sample that was simulated, so it isn't given as a value. Whether and where the real crystal orders would also depend on quantum fluctuations and on the anisotropy, which is left out. The Curie–Weiss temperature is −0.03 K for these classical spins.", "In our tests this response put near neighbours' couplings up to about 4 meV too far in favour of the order that it started from. With couplings as weak as these, that can decide whether the order is stable, and raise its temperature and its magnons' energies and speeds.", "The remaining notes are on the crystal's structure and ground state.", "The crystal's relaxation began in space group P4/mbm with 46 atoms in the primitive cell, and didn't keep that symmetry.", "Its Eu has a moment of about 6 μB, which marks it as trivalent, or nearly so. The real trivalent ion has no moment in its ground state, since its orbital moment, which is left out here, cancels its spin. r²SCAN also puts its one empty majority-spin 4f level at or just above the Fermi level, which closes any real gap or makes it far too narrow.", "The magnetic order is undecided, since no other order was obtained on this structure."]}, "run_times": {"this_property": ["r²SCAN+U single point (46 atoms, 32 k-points, spin-polarised, light settings): 19 s on 16 vCPUs (AMD EPYC).", "r²SCAN+U single point with exchange couplings (46 atoms, 32 k-points, spin-polarised): 6.1 min on 32 vCPUs (AMD EPYC).", "UppASD, classical Heisenberg Monte Carlo temperature scan with the model's ground state (2 spins and 38 couplings per cell, supercells of some thousands of spins): 31 s on 16 vCPUs (AMD EPYC).", "Together these used 3.5 vCPU-hours."]}}